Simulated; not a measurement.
{"title": "Selective deposition: binding and first reactions of SiCl₄ [silicon tetrachloride] on amorphous SiO₂ with 4.1 OH per nm²", "notation": "A star marks what is bound to the surface.", "series": [{"series": "Selective deposition: SiCl₄ [silicon tetrachloride] on each surface", "what_changes": "the surface"}, {"series": "Selective deposition: each precursor on amorphous SiO₂ with 4.1 OH per nm²", "what_changes": "the precursor"}], "method": {"slab": "The slab was cut from a glass that the learned potential PET-MAD-S 1.6 quenched from the melt, and that r²SCAN+rVV10 relaxed to zero stress. Its lower part is held, and the cut bonds there are capped with H or OH. That potential chose which silanols to condense, and annealed the top, and r²SCAN+rVV10 then chose among several forms. For this record DFT relaxed all but the 34 held atoms of the slab's 101 (Si₂₉H₁₂O₆₀), in a periodic cell of 12.05 by 12.04 Å at 91° (1.45 nm²) that is 27.5 Å high.", "dft": "Plane-wave PAW DFT, with a cutoff of 540 eV (around which the plane waves fade out), the Γ point alone, Gaussian smearing of 0.01 eV and a dipole correction. Each gas is one molecule in a box, at the same cutoff. Structures were converged on r²SCAN+rVV10's own forces, to 0.03 eV/Å unless a doubt says otherwise, by our optimiser, in which a learned potential only chooses the next point. Each energy is then a single point with a search for lower electronic states, magnetic ones included. The values in HSE06-D3(BJ), optB88-vdW, rev-vdW-DF2 and ωB97M-V are such single points on r²SCAN+rVV10's structures, and not those methods' own minima or saddles.", "search_for_poses": "Poses of the whole molecule were proposed by the learned potential PET-MAD-S 1.6.0 and another learned potential, from 208 starts and by brief heating. DFT relaxed 7 of the lowest. The bound state is the lowest that stayed whole, of those and of the reactions' own starts, and a lower one may exist.", "search_for_reactions": "The sorts of reaction were chosen by rule, from the molecule's groups and the face's sites. Each was searched with the potential PET-MAD (PET-MAD-S 1.6, learned from r²SCAN without spin), with D3(BJ) added, from many docked starts at a few sites of each kind and from the lowest poses, by climbing from half-made bonds and by driving them. A second search with a learned potential proposed further paths. DFT followed the likeliest paths of the likeliest sorts, going by their tops and by how firmly their products are held. A product is its own path's, and a lower one may lie at another site. No barrier was searched for between the gas, the bound state and a path's own start. A lower path, or another reaction altogether, may exist.", "warnings": "The optimiser's points go through the program's interface for dynamics, which can warn of a trajectory's energy whenever the search jumps to an unrelated structure. A real change of electronic state at a given structure shows against its single point, and is then listed as a doubt.", "states": "All of these are r²SCAN+rVV10's, unless a key names another method. An atom's number is its place in the cell, and a bonded neighbour is any atom within about 1.3 times the sum of the covalent radii, which at a saddle can be a mere contact. An imaginary wavenumber is from DFT's curvature along a direction that the optimiser's model gave, so its size is a lower limit. A slab's gap and edges are those of the whole thin slab at its k-points, surface states and underside included, so they aren't the material's own. Where a molecule has no bound empty level, its LUMO is a state of its box. The dipole is the whole cell's, and is positive where its positive end is on top. Lists of vibrations hold the other atoms still, and so can give a smaller imaginary one. Positions are those of the molecule and the atoms that hold it, with the vacuum along +z."}, "known_errors": ["This method's transition states missed our check against measurements: r²SCAN+rVV10 put 18 of 19, mostly of small molecules on silicon and metals, lower against the gas than experiments do, and was off by 0.38 eV on average (76% of their mean size, or 3.7 decades in a rate at 250 °C), and rev-vdW-DF2 by 0.30 eV (59%). A second check judged r²SCAN+rVV10's mean errors by pass marks that we fixed beforehand. Its measurements are mostly of small molecules, and its desorptions mostly of weakly bound ones, near 200 K. The 55 free-energy barriers to desorption from metals were 22% off, mostly too high, which passes, but is no better than guessing one value for all (rev-vdW-DF2 was 30% off, mostly too low, and misses). Without Au and Ag r²SCAN+rVV10's error is 32%, which would miss. The 31 on bare oxides and graphite were 18% off, which passes (rev-vdW-DF2 was 29% off, and misses). The 20 prefactors of desorption were 1.5 decades off, mostly too high, which only just passes, but is no better than guessing one value for all. The 16 free-energy barriers to a first reaction on metals were 26% off, mostly too low, which misses (rev-vdW-DF2 was 26% off, mostly too low, and misses). The 14 free-energy barriers to a layer's decomposition on metals were 51% off, mostly too high, which misses, and is no better than guessing one value for all (rev-vdW-DF2 was 50% off, and misses). The worst was four times too high, in a perfect layer that left its fragments no free site, and 3 more layers gave no value. The 10 chances that a precursor reacts at a collision were 4.2 decades off, too high in 8, which misses, and is no better than guessing one value for all (rev-vdW-DF2 was 4.0 decades off, too high in 8, and misses). About half of those references are our estimates from the dose that saturates a face, whereas the calculation is for its best site. The 12 chances that H₂ or CH₄ reacts at a collision with a metal were 1.6 decades off, too high in 12, which passes (rev-vdW-DF2 was 1.0 decades off, too high in 10, and passes). The 43 full layers' densities were 27% off, which misses. On metals the outcome was right for 42 of 43 molecules that react on heating, and 18 of 27 that leave whole, which misses. Another 5 of its slowest cases hadn't ended. No rate was checked for a precursor of Mo, Ru or Hf, on a native oxide, or for any precursor on a layer.", "In r²SCAN+rVV10, 39 bound states moved by 0.02 eV on average (1% of the binding), and by 0.2 eV at most. The tops of 34 fastest reactions moved by 0.11 eV (11% of the barrier): four were lower by 0.1 to 0.5 eV, and three were higher, the worst by 0.8 and 1.2 eV. Once a slower reaction's top fell by 0.5 eV, which made it the fastest. Both searches share their potentials and their rules for sites, so they can miss the same path.", "Outside the rates, energies are electronic ones, extrapolated to no smearing, with no zero-point, thermal or entropy terms and no spin–orbit coupling. They hold for this slab and coverage, and the slab's size wasn't varied for this case.", "The face is one ideal slab, without steps, defects or impurities other than any that its description names, and it carries one such molecule in each cell.", "These are calculated steps on ideal slabs, and no forecast of whether or where a film grows, even where the methods agree. A rule that we built on such steps called 22 of 50 published cases of selective deposition rightly (44%), where always saying “no selectivity” gets 25.", "The SiO₂ slab isn't in its lowest form. The values here count from the slab as it was prepared, unless they say otherwise."], "doubts": ["This is one patch of 1.5 nm² of one glass, whose sites differ from each other and from other patches'. It has strained small rings, and hollows about 5 Å deep."], "binding": {"reference": "The binding counts from another form of the surface, 0.02 eV below the prepared one in r²SCAN+rVV10, which was met in this search, so that the surface's own rearrangement isn't taken for binding. “The surface alone” below is that form, whose levels and dipole can differ from the prepared one's.", "value": {"quantity": "adsorption energy, which is negative where it binds. With its sign turned it's the barrier to desorption, if none lies in the way of adsorption", "eV": {"r²SCAN+rVV10": -0.59, "HSE06-D3(BJ)": -0.75, "optB88-vdW": -0.79, "rev-vdW-DF2": -0.54, "ωB97M-V": -0.62}, "agreement": "The slab's 5 methods with dispersion agree on the sign, and span 0.25 eV, or 42% of r²SCAN+rVV10's value."}, "relaxed_poses_above_the_lowest_in_r²SCAN+rVV10_eV": "0.00, 0.00, 0.01, 0.02, 0.02, 0.02, 0.02. These are the relaxations' own energies, before any search for a lower magnetic state.", "held_by": "1 hydrogen bond between its Cl and the face's H", "shortest_distances_Å": {"its Cl to the face's H": 2.3}, "states": {"the surface alone": {"bonded_neighbours_Å": {"O98": "H99 0.96, Si74 1.63", "H99": "O98 0.96"}, "bader_charges_e": {"O98": -1.43, "H99": 0.63}, "gap_eV": {"r²SCAN+rVV10": 6.19, "HSE06-D3(BJ)": 7.32}, "band_edges_from_the_vacuum_eV": {"r²SCAN+rVV10": {"highest_filled": -7.93, "lowest_empty": -1.73}, "HSE06-D3(BJ)": {"highest_filled": -8.87, "lowest_empty": -1.55}}, "dipole_e_Å": -0.34}, "the free molecule": {"bonded_neighbours_Å": {"Cl103": "Si102 2.02", "Cl104": "Si102 2.02"}, "bader_charges_e": {"Cl103": -0.76, "Cl104": -0.76}, "homo_lumo_gap_eV": {"r²SCAN+rVV10": 7.08, "HSE06-D3(BJ)": 7.89}}, "the bound molecule": {"bonded_neighbours_Å": {"O98": "H99 0.97, Si74 1.63", "H99": "O98 0.97", "Cl103": "Si102 2.02", "Cl104": "Si102 2.05"}, "bader_charges_e": {"O98": -1.45, "H99": 0.63, "Cl103": -0.75, "Cl104": -0.75, "sum over the atoms from the gas": 0.03}, "gap_eV": {"r²SCAN+rVV10": 6.11, "HSE06-D3(BJ)": 7.27}, "dipole_e_Å": -0.43}}, "vibrations": {"method": "r²SCAN+rVV10, harmonic, with imaginary wavenumbers written as negative", "moving_atoms": "Cl4Si", "zero_point_energy_less_the_reactants_eV": 0.01, "wavenumbers_per_cm": [627, 613, 580, 414, 223, 218, 216, 154, 147, 66, 50, 41, 32, 24, 21]}, "positions_Å": "Si74 7.40 1.84 14.84; O98 7.30 2.80 16.15; H99 6.46 2.80 16.63; Si102 3.33 4.01 16.15; Cl103 2.01 2.60 15.54; Cl104 4.44 3.20 17.67; Cl105 4.57 4.51 14.63; Cl106 2.37 5.63 16.85"}, "reactions": [{"sort": "exchange of its Cl with the face's O–H", "equation": "O–H* + SiCl₄ → O–SiCl₃* + HCl", "outcome": "A separate search of ours, for the same reaction on this slab, found a lower path, at another site. The top that is given is its highest saddle. That path's product is the one given on the surface. Any doubts or notes on a saddle or a path are the first search's. The by-product was then taken away and the rest relaxed by DFT, with no saddle for its leaving searched for.", "doubts": ["Some of these results are doubtful; see the notes after them."], "reference": "Its energies count from the prepared surface, unlike the binding's. A barrier from the bound molecule, and the rates, take each state from its own form of the surface, and the plain difference of the two states' energies is 0.02 eV larger.", "values": [{"quantity": "barrier, from the bound molecule to the approximate top", "eV": {"r²SCAN+rVV10": 1.0, "HSE06-D3(BJ)": 1.16, "optB88-vdW": 1.14, "rev-vdW-DF2": 1.06, "ωB97M-V": 1.05}, "agreement": "The slab's 5 methods with dispersion span 0.16 eV, or 16% of r²SCAN+rVV10's value."}, {"quantity": "energy of the approximate top, from the reactants apart", "eV": {"r²SCAN+rVV10": 0.42, "HSE06-D3(BJ)": 0.41, "optB88-vdW": 0.36, "rev-vdW-DF2": 0.51, "ωB97M-V": 0.43}, "agreement": "The slab's 5 methods with dispersion agree on the sign, and span 0.15 eV, or 36% of r²SCAN+rVV10's value."}, {"quantity": "reaction energy with all the products on the surface, from the reactants apart", "eV": {"r²SCAN+rVV10": -0.74, "HSE06-D3(BJ)": -0.77, "optB88-vdW": -0.78, "rev-vdW-DF2": -0.6, "ωB97M-V": -0.73}, "agreement": "The slab's 5 methods with dispersion agree on the sign, and span 0.18 eV, or 24% of r²SCAN+rVV10's value."}, {"quantity": "reaction energy with the by-product in the gas, from the reactants apart", "eV": {"r²SCAN+rVV10": -0.43, "HSE06-D3(BJ)": -0.45, "optB88-vdW": -0.47, "rev-vdW-DF2": -0.34, "ωB97M-V": -0.48}, "agreement": "The slab's 5 methods with dispersion agree on the sign, and span 0.14 eV, or 33% of r²SCAN+rVV10's value."}, {"quantity": "desorption energy of the by-product, which includes the surface's relaxation afterwards, with no barrier searched for", "eV": {"r²SCAN+rVV10": 0.32, "HSE06-D3(BJ)": 0.32, "optB88-vdW": 0.32, "rev-vdW-DF2": 0.27, "ωB97M-V": 0.25}, "agreement": "The slab's 5 methods with dispersion agree on the sign, and span 0.07 eV, or 22% of r²SCAN+rVV10's value."}], "states": [{"state": "the approximate top", "lengths_Å": {"H101–Cl103": 2.19, "Si102–O100": 1.76, "O100–H101": 1.02, "Si102–Cl103": 2.8}, "bonded_neighbours_Å": {"O100": "H101 1.02, Si79 1.74, Si102 1.76", "H101": "O100 1.02", "Si102": "O100 1.76, Cl106 2.01, Cl105 2.01, Cl104 2.05", "Cl103": "none"}, "bader_charges_e": {"O100": -1.58, "H101": 0.69, "Si102": 3.06, "Cl103": -0.73}, "gap_eV": {"r²SCAN+rVV10": 5.0, "HSE06-D3(BJ)": 5.86}, "dipole_e_Å": -0.82}, {"state": "the products together on the surface", "bonded_neighbours_Å": {"O100": "Si102 1.62, Si79 1.63", "H101": "Cl103 1.33", "Si102": "O100 1.62, Cl106 2.02, Cl104 2.03, Cl105 2.03", "Cl103": "H101 1.33"}, "bader_charges_e": {"O100": -1.68, "H101": 0.41, "Si102": 3.13, "Cl103": -0.43}, "gap_eV": {"r²SCAN+rVV10": 6.3, "HSE06-D3(BJ)": 7.19}, "dipole_e_Å": -0.65}, {"state": "the product without its by-product", "bonded_neighbours_Å": {"O100": "Si102 1.60, Si79 1.63", "Si102": "O100 1.60, Cl106 2.02, Cl104 2.02, Cl105 2.05"}, "bader_charges_e": {"O100": -1.67, "Si102": 3.13}, "gap_eV": {"r²SCAN+rVV10": 6.15, "HSE06-D3(BJ)": 7.29}, "dipole_e_Å": -0.4}], "vibrations_at_its_top": {"method": "r²SCAN+rVV10, harmonic, with imaginary wavenumbers written as negative", "moving_atoms": "H3Cl4OSi", "zero_point_energy_less_the_reactants_eV": 0.0, "wavenumbers_per_cm": [3385, 3282, 2791, 1109, 994, 937, 828, 671, 666, 624, 610, 574, 543, 449, 292, 277, 236, 212, 179, 140, 125, 95, 89, 63, 46, 25, -99]}, "positions_Å": {"the approximate top": "Si79 11.22 6.69 14.85; O96 8.61 5.07 15.54; H97 8.01 4.31 15.72; O100 11.27 5.42 16.03; H101 10.39 4.92 16.13; Si102 12.54 4.63 16.97; Cl103 10.24 3.07 17.30; Cl104 14.10 5.90 16.60; Cl105 13.22 2.94 16.11; Cl106 12.30 4.81 18.96", "the product without its by-product": "Si79 11.20 6.60 14.83; O96 8.47 5.05 15.59; H97 7.81 4.37 15.80; O100 11.38 5.33 15.83; Si102 11.24 5.01 17.39; Cl104 13.08 4.89 18.22; Cl105 10.33 3.20 17.66; Cl106 10.15 6.43 18.34"}, "notes_on_the_results": {"doubts": ["Its top is a saddle that a separate search of ours found, and wasn't converged again here."]}}], "rates": {"about": "Rates are by transition-state theory, from each named method's energies on r²SCAN+rVV10's structures, with a value for each temperature. The spread is the range of the methods' logarithms. rev-vdW-DF2 and optB88-vdW are close kin, so their agreement shows little. Gases are ideal, with their translation, rigid rotation, symmetry number and spin. Calculated vibrations are r²SCAN+rVV10's harmonic ones, of the whole molecule and of the surface's light atoms that it engages. A small imaginary one counts as real, and any under 50 cm⁻¹ is raised to that. Every site is taken to cover 0.2 nm², to match the calculated one, to ignore its neighbours and to trap each molecule that strikes it while it's empty. Desorption follows from that by detailed balance. “At once” marks a constant over kT/h, about 10¹³ s⁻¹, where this theory fails and no spread is given. A reaction's rate is how fast an unreacted site is converted for good, if that were its only reaction. A product can fall back until its by-product leaves, or until a further step uses it up, which is assumed to take a second. Only the time that a site spends unreacted is counted, so a rate can exceed that step's. The rate includes the wait for a molecule, so it can't exceed the collisions, and methods that all reach that limit may still differ on the barrier. Tunnelling, other conformers and a weakly bound molecule's free gliding are left out, so the spread isn't the whole error. These are single steps on an ideal face, and not rates of growth.", "celsius": [150, 250, 350, 450], "gas_pressure_Pa": 10, "log10_collisions_with_a_site_per_second": [4.3, 4.2, 4.2, 4.2], "the_whole_molecule": {"vibrations": "calculated", "entropy_of_adsorption_J_per_mol_K_at_250_C_and_1_bar": -148, "desorption": {"log10_prefactor_per_second_at_250_C": 15.7, "arrhenius_activation_energy_eV_at_250_C": {"r²SCAN+rVV10": 0.47, "rev-vdW-DF2": 0.43, "optB88-vdW": 0.67, "HSE06-D3(BJ)": 0.64, "ωB97M-V": 0.51}, "log10_rate_constant_per_second": {"r²SCAN+rVV10": [10.1, 11.2, 11.9, 12.4], "rev-vdW-DF2": [10.6, 11.6, 12.2, 12.7], "optB88-vdW": [7.7, 9.3, 10.3, 11.0], "HSE06-D3(BJ)": [8.1, 9.6, 10.6, 11.2], "ωB97M-V": [9.7, 10.9, 11.6, 12.2], "spread": [2.9, 2.3, 1.9, 1.7]}}, "log10_share_of_sites_taken_if_it_did_not_react": {"r²SCAN+rVV10": [-5.8, -6.9, -7.7, -8.2], "rev-vdW-DF2": [-6.3, -7.3, -8.0, -8.5], "optB88-vdW": [-3.4, -5.0, -6.1, -6.8], "HSE06-D3(BJ)": [-3.8, -5.3, -6.4, -7.1], "ωB97M-V": [-5.4, -6.6, -7.4, -8.0], "spread": [2.9, 2.3, 1.9, 1.7]}}, "reactions": [{"equation": "O–H* + SiCl₄ → O–SiCl₃* + HCl", "note": "An approximate top stands in for its transition state, so its rate is rough.", "vibrations": "calculated", "over_its_transition_state_from_the_bound_molecule": {"log10_prefactor_per_second_at_250_C": 10.7, "arrhenius_activation_energy_eV_at_250_C": {"r²SCAN+rVV10": 0.94, "rev-vdW-DF2": 1.0, "optB88-vdW": 1.08, "HSE06-D3(BJ)": 1.1, "ωB97M-V": 0.99}, "log10_rate_constant_per_second": {"r²SCAN+rVV10": [-0.6, 1.6, 3.1, 4.1], "rev-vdW-DF2": [-1.2, 1.1, 2.6, 3.7], "optB88-vdW": [-2.2, 0.3, 1.9, 3.1], "HSE06-D3(BJ)": [-2.4, 0.1, 1.8, 3.0], "ωB97M-V": [-1.1, 1.1, 2.7, 3.8], "spread": [1.8, 1.5, 1.3, 1.1]}}, "log10_reverse_rate_constant_per_second": {"r²SCAN+rVV10": [-2.7, 0.0, 1.8, 3.2], "rev-vdW-DF2": [-2.2, 0.4, 2.2, 3.5], "optB88-vdW": [-2.5, 0.2, 2.0, 3.3], "HSE06-D3(BJ)": [-3.0, -0.2, 1.7, 3.0], "ωB97M-V": [-2.7, 0.0, 1.8, 3.1], "spread": [0.8, 0.6, 0.5, 0.5]}, "desorption_of_its_by_product": {"log10_rate_constant_per_second": {"r²SCAN+rVV10": [12.5, "at once", "at once", "at once"], "rev-vdW-DF2": ["at once", "at once", "at once", "at once"], "optB88-vdW": [12.5, "at once", "at once", "at once"], "HSE06-D3(BJ)": [12.4, "at once", "at once", "at once"], "ωB97M-V": ["at once", "at once", "at once", "at once"]}}, "log10_chance_that_a_colliding_molecule_reacts_before_it_leaves": {"r²SCAN+rVV10": [-10.6, -9.6, -8.8, -8.3], "rev-vdW-DF2": [-11.8, -10.5, -9.6, -9.0], "optB88-vdW": [-9.9, -9.0, -8.4, -7.9], "HSE06-D3(BJ)": [-10.5, -9.5, -8.8, -8.2], "ωB97M-V": [-10.8, -9.7, -9.0, -8.4], "spread": [1.9, 1.5, 1.2, 1.1]}, "log10_rate_per_site_per_second": {"r²SCAN+rVV10": [-6.3, -5.3, -4.6, -4.1], "rev-vdW-DF2": [-7.5, -6.3, -5.4, -4.8], "optB88-vdW": [-5.6, -4.8, -4.1, -3.7], "HSE06-D3(BJ)": [-6.2, -5.3, -4.6, -4.1], "ωB97M-V": [-6.5, -5.5, -4.8, -4.2], "spread": [1.9, 1.5, 1.3, 1.1]}}]}, "run_times": ["placing of the adsorbate's starts, by geometry alone: 2 s on 4 vCPUs (AMD EPYC).", "relaxations with a learned potential, and not DFT, 2 runs (106 atoms): 1 to 23 s each on one shared H100.", "anneals by molecular dynamics, and relaxations with a learned potential, and not DFT, 2 runs (104 to 106 atoms): 30 to 77 s each on one shared H100.", "search for poses with the learned potential PET-MAD-S 1.6.0 and D3 (106 atoms): 1,237 s on 16 vCPUs (AMD EPYC).", "r²SCAN+rVV10 relaxation, with the learned potential PET-MAD choosing the steps, 16 runs (101 to 106 atoms): 32 to 80 s each on 16 vCPUs (AMD EPYC, Intel Xeon).", "r²SCAN+rVV10 single point, with a search for lower electronic states, 15 runs (101 to 106 atoms): 39 to 75 s each on 16 vCPUs (AMD EPYC, Intel Xeon).", "r²SCAN+rVV10 relaxation of a molecule in the DFT code, with the learned potential PET-MAD choosing the steps, 2 runs (2 to 5 atoms): 13 to 16 s each on 8 vCPUs (AMD EPYC).", "r²SCAN+rVV10 single point of a molecule in the DFT code, with a search for lower electronic states, 2 runs (2 to 5 atoms): 14 to 20 s each on 8 vCPUs (AMD EPYC).", "search for the step's paths with the learned potential PET-MAD and D3(BJ) (106 atoms): 3,973 s on 16 vCPUs (AMD EPYC).", "first guesses at the step's saddles with the learned potential PET-MAD and D3(BJ) (106 atoms): 479 s on 16 vCPUs (AMD EPYC).", "searches for saddles and their ends with a learned potential, and not DFT, 3 runs (106 atoms): 42 to 165 s each on one shared H100.", "turning groups about their bonds, with no energies: 2 s on 4 vCPUs (Intel Xeon).", "checks of the proposed structures with the learned potential PET-MAD and D3(BJ) (106 atoms): 334 s on 8 vCPUs (AMD EPYC).", "r²SCAN+rVV10 search for saddles and their ends in the DFT code, with the learned potential PET-MAD choosing the steps (106 atoms): 1,666 s on 16 vCPUs (AMD EPYC).", "rev-vdW-DF2 single point of a molecule in the DFT code, with a search for lower electronic states, 2 runs (2 to 5 atoms): 18 to 33 s each on 8 vCPUs (AMD EPYC, Intel Xeon).", "optB88-vdW single point of a molecule in the DFT code, with a search for lower electronic states, 2 runs (2 to 5 atoms): 13 to 23 s each on 8 vCPUs (AMD EPYC).", "HSE06-D3(BJ) single point of a molecule in the DFT code, with a search for lower electronic states, 2 runs (2 to 5 atoms): 16 to 24 s each on 8 vCPUs (AMD EPYC).", "ωB97M-V single point of a molecule in the DFT code, with a search for lower electronic states, 2 runs (2 to 5 atoms): 72 to 141 s each on 8 vCPUs (Intel Xeon).", "rev-vdW-DF2 single point, with a search for lower electronic states, 6 runs (101 to 106 atoms): 26 to 58 s each on 16 vCPUs (AMD EPYC, Intel Xeon).", "optB88-vdW single point, with a search for lower electronic states, 6 runs (101 to 106 atoms): 26 to 50 s each on 16 vCPUs (AMD EPYC, Intel Xeon).", "HSE06-D3(BJ) single point, with a search for lower electronic states, 3 runs (101 to 106 atoms): 12 to 17 s each on one H200.", "ωB97M-V single point, with a search for lower electronic states, 3 runs (101 to 106 atoms): 24 to 31 s each on one H200.", "rev-vdW-DF2 single points on 4 structures in the DFT code, with a search for lower electronic states (106 atoms): 119 s on 16 vCPUs (AMD EPYC).", "optB88-vdW single points on 4 structures in the DFT code, with a search for lower electronic states (106 atoms): 139 s on 16 vCPUs (AMD EPYC).", "HSE06-D3(BJ) single points on 4 structures in the DFT code, with a search for lower electronic states (106 atoms): 45 s on one H200.", "ωB97M-V single points on 4 structures in the DFT code, with a search for lower electronic states (106 atoms): 119 s on one H200.", "r²SCAN+rVV10 force constants by finite differences in the DFT code, 12 runs (101 to 106 atoms): 87 to 689 s each on 16 vCPUs (AMD EPYC, Intel Xeon).", "r²SCAN+rVV10 force constants by finite differences in the DFT code, 2 runs (2 to 5 atoms): 47 to 134 s each on 8 vCPUs (AMD EPYC).", "HSE06-D3(BJ) single point, with a search for lower electronic states, 3 runs (104 to 106 atoms): 136 to 144 s each on 16 vCPUs (AMD EPYC).", "ωB97M-V single point, with a search for lower electronic states, 3 runs (104 to 106 atoms): 337 to 587 s each on 16 vCPUs (AMD EPYC, Intel Xeon)."]}